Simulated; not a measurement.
{"formula": "Y2C", "space_group": "P6_3/mmc", "property": "Bader charges", "method": {"name": "r²SCAN, with Bader's analysis of the density", "program": "our DFT code", "known_error": "In our tests on over 100 crystals, our DFT code's and VASP's mean charges of an element differed by 0.01 e in the median, and by about 0.3 e at most, in perchlorates, where our DFT code's match a calculation with all the electrons."}, "notes": ["A Bader charge is not an oxidation state: in a salt it's usually smaller, and in an alloy it also counts how the atoms share the space.", "Our own script averages the atoms' charges, and gives any maximum of the density on a bond between two like atoms of a non-metal or metalloid to those atoms.", "Electrons between the atoms, as in an electride, count as an atom's unless the density has a maximum there."], "caution": "The crystal's structure or ground state is in some doubt; see the notes after the results.", "structure": {"cell": {"a": 3.593, "c": 12.533}, "sites": [["Y", "4f", "1/3", "2/3", 0.1072], ["C", "2a", 0, 0, 0]], "relaxed_in": "r²SCAN", "starting_structure": "a calculated one from the Alexandria database"}, "values": {"mean_charges_e": {"Y": 1.25, "C": -2.4}, "mean_basin_volumes_Å3": {"Y": 23.6, "C": 21.2}, "electrons_outside_the_atoms_per_formula_unit": 0.11}, "ground_state": {"method": "r²SCAN", "program": "our DFT code", "energy_above_hull_meV_per_atom": 34, "magnetic_order": "ferromagnetic", "kind_of_order_is_decided_in_this_method": false}, "notes_on_the_results": {"notes": ["The density has maxima away from the nuclei, whose 0.11 electrons per formula unit belong to no atom.", "The basins leave out 2% of the cell, where the density is under 0.001 electrons per bohr³ or belongs to no atom.", "The remaining notes are on the crystal's structure and ground state.", "The crystal lies 34 meV per atom above another structure of this formula, a measured one (COD 1531888) in space group R-3m.", "DFT often gives a metal weak moments that the real one lacks, so this one's may not be real."]}, "run_times": {"this_property": ["Our DFT code, r²SCAN single point with Bader charges (6 atoms, 784 k-points, spin-polarised): 58 s on 4 vCPUs (Intel Xeon)."]}}